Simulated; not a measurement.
{"formula": "Mg2Pd5Si", "space_group": "Pbam", "property": "electric field gradients and quadrupole couplings", "method": {"name": "r²SCAN", "program": "our DFT code", "known_error": "In our tests on 74 crystals, 83 quadrupole couplings of various elements lay typically 10% from the measured ones, and within 25% four times in five, though small ones can be far off."}, "notes": ["The gradients are for atoms at rest. Vzz is the tensor's principal value of largest size. A coupling is the size of eQVzz/h, for the isotope's tabulated quadrupole moment Q (Stone, IAEA, INDC(NDS)-0833, 2021). A site's number counts its element's sites in the structure's order."], "caution": "Some of these results are doubtful; see the notes after them.", "structure": {"cell": {"a": 5.433, "b": 10.541, "c": 4.081}, "sites": [["Mg", "4g", 0.1637, 0.1434, 0], ["Pd", "2b", 0, 0, 0.5], ["Pd", "4g", 0.1783, 0.3995, 0], ["Pd", "4h", 0.0778, 0.7323, 0.5], ["Si", "2d", 0, 0.5, 0.5]], "relaxed_in": "r²SCAN", "starting_structure": "a calculated one from the Alexandria database"}, "values": {"sites": {"Mg": {"Vzz_1e21_V_per_m2": 0.42, "asymmetry": 0.45, "Vzz_axis": "at 81° to its shortest bond (to Pd)", "isotope": "25Mg", "quadrupole_coupling_size_MHz": 2.02, "highest_NQR_line_MHz": 0.584}, "Pd1": {"Vzz_1e21_V_per_m2": -5.56, "asymmetry": 0.64, "isotope": "105Pd", "quadrupole_coupling_size_MHz": 88.8, "highest_NQR_line_MHz": 24.9}, "Pd2": {"Vzz_1e21_V_per_m2": -2.55, "asymmetry": 0.73, "isotope": "105Pd", "quadrupole_coupling_size_MHz": 40.7, "highest_NQR_line_MHz": 11.3}, "Pd3": {"Vzz_1e21_V_per_m2": -5.61, "asymmetry": 0.29, "isotope": "105Pd", "quadrupole_coupling_size_MHz": 89.5, "highest_NQR_line_MHz": 26.4}, "Si": {"Vzz_1e21_V_per_m2": 2.54, "asymmetry": 0.24}}}, "ground_state": {"method": "r²SCAN", "program": "our DFT code", "energy_above_hull_meV_per_atom": 0, "magnetic_order": "none"}, "notes_on_the_results": {"notes": ["The gradient at Pd1, Pd2 and Pd3 is what is left of large parts that cancel. In our repeats of gradients over 0.3 × 10²¹ V/m² that passed our other checks, our DFT code's and VASP's sizes differed by over a quarter at 3 of 36 sites of Pd and 12 of 55 of Pt.", "At Pd1, Pd2, Pd3 and Si, a coarser mesh of k-points may change the gradient by up to a quarter, or by 0.04 × 10²¹ V/m² where it is small."]}, "run_times": {"this_property": ["Our DFT code, r²SCAN single point with electric field gradients, 2 runs (16 atoms): 25 s (378 k-points) and 35 s (840 k-points) on 16 vCPUs (Intel Xeon)."]}}